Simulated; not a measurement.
{"formula": "Hf2Pt9Ag", "space_group": "P4/mmm", "property": "Bader charges", "method": {"name": "r²SCAN, with Bader's analysis of the density", "program": "our DFT code", "known_error": "In our tests on over 100 crystals, our DFT code's and VASP's mean charges of an element differed by 0.01 e in the median, and by about 0.3 e at most, in perchlorates, where our DFT code's match a calculation with all the electrons."}, "notes": ["Sites are numbered by element in the order of the structure's list, and are given only where an element's atoms differ by 0.05 e or more.", "A Bader charge is not an oxidation state: in a salt it's usually smaller, and in an alloy it also counts how the atoms share the space.", "Our own script averages the atoms' charges, and gives any maximum of the density on a bond between two like atoms of a non-metal or metalloid to those atoms.", "Electrons between the atoms, as in an electride, count as an atom's unless the density has a maximum there.", "The values leave out spin–orbit coupling."], "values": {"mean_charges_e": {"Hf": 2.0, "Pt": -0.48, "Ag": 0.29}, "charges_of_unlike_sites_e": {"Pt1": -0.19, "Pt2": -0.62, "Pt3": -0.6, "Pt4": -0.42}, "mean_basin_volumes_Å3": {"Hf": 11.2, "Pt": 17.2, "Ag": 13.9}}, "structure": {"cell": {"a": 3.994, "c": 12}, "sites": [["Hf", "2g", 0, 0, 0.3283], ["Pt", "1c", 0.5, 0.5, 0], ["Pt", "2e", 0, 0.5, 0.5], ["Pt", "2h", 0.5, 0.5, 0.3351], ["Pt", "4i", 0, 0.5, 0.1696], ["Ag", "1a", 0, 0, 0]], "relaxed_in": "r²SCAN", "starting_structure": "a calculated one from the Alexandria database"}, "ground_state": {"method": "r²SCAN", "program": "our DFT code", "energy_above_hull_meV_per_atom": 8, "magnetic_order": "none"}, "run_times": {"this_property": ["Our DFT code, r²SCAN single point with Bader charges (12 atoms, 486 k-points): 40 s on 4 vCPUs (AMD EPYC)."]}}